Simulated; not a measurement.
{"formula": "Ba2YHO3", "space_group": "P4/nmm", "property": "point defect", "of": {"defect": "O vacancy", "site": ["O", "2c", 0.25, 0.25, 0.9204]}, "method": {"name": "HSE06 supercell at one k-point, with the atoms held where r²SCAN left them after a search in PBEsol, and corrected for its size", "program": "VASP 6.6.1, with our DFT code for the band gap and the permittivities, and pydefect 0.10.1 for the correction", "known_error": "Seven anion vacancies' levels were 0.5 eV from measured ones on average."}, "notes": ["Charges from +2 to −2 were calculated, in a supercell of 70 atoms whose images lie 9.8 Å apart. There, at one mean-value k-point, away from Γ, VASP relaxed 14 defect structures with PBEsol, and then, with r²SCAN, the best at each charge that the defect held. A relaxation stops, often at its first step in the second functional, once it is predicted to gain under 4 meV more in the first or 8 meV in the second, and that gain is counted. One that runs out of steps may have up to 50 meV left. The size correction (after Kumagai and Oba) uses a static permittivity taken as 13 to over 200 by axis. In our DFT code's perturbation theory with r²SCAN a polar vibration is too near zero in frequency to fix the permittivity, and that vibration is taken as real and very soft. Of two sites it is on the one that is lowest at a charge of +2, by 0.41 eV in PBEsol. Its other charges were started only there, and on another site its levels may differ.", "The remaining notes are on the crystal's structure and ground state.", "The gap in r²SCAN is typically 20 to 30% too narrow, by our tests."], "caution": "Some of these results are doubtful; see the notes after them.", "values": {"host_band_gap_eV": 4.59, "stable_charges": [2, 1, 0, -1, -2], "transition_levels": [{"charges": "+2/+1", "above_valence_band_eV": 2.95, "below_conduction_band_eV": 1.64}, {"charges": "+1/0", "above_valence_band_eV": 3.5, "below_conduction_band_eV": 1.09}, {"charges": "0/-1", "above_valence_band_eV": 4.47, "below_conduction_band_eV": 0.12}, {"charges": "-1/-2", "above_valence_band_eV": 4.53, "below_conduction_band_eV": 0.06}]}, "structure": {"origin_choice": 2, "cell": {"a": 4.371, "c": 13.874}, "sites": [["Ba", "2c", 0.25, 0.25, 0.1004], ["Ba", "2c", 0.25, 0.25, 0.375], ["Y", "2c", 0.25, 0.25, 0.7638], ["O", "2c", 0.25, 0.25, 0.9204], ["O", "4f", 0.75, 0.25, 0.2599], ["H", "2c", 0.25, 0.25, 0.5781]], "relaxed_in": "r²SCAN", "starting_structure": "a guess, made by putting other elements into another crystal's structure, and relaxing or resizing it with learned potentials"}, "ground_state": {"method": "r²SCAN", "program": "our DFT code", "energy_above_hull_meV_per_atom": 0, "magnetic_order": "none"}, "notes_on_the_results": {"notes": ["VASP then ran HSE06 on five of the defect's structures and on the perfect cell, with the atoms held. Those are the states that were stable in r²SCAN or might become so, and the hybrid hasn't tested any other charge. The valence-band top is the perfect cell's highest level, moved by r²SCAN's step from its k-point to the true top, and the gap of 4.6 eV is HSE06's by our DFT code.", "As the Fermi level rises through the gap, the defect's charge goes from +2 to +1, then 0, then −1, then −2. (+2/+1) lies 2.95 eV above the valence-band top and 1.64 eV below the conduction-band bottom. (+1/0) lies 3.50 eV above the valence-band top and 1.09 eV below the conduction-band bottom. (0/−1) lies 4.47 eV above the valence-band top and 0.12 eV below the conduction-band bottom. (−1/−2) lies 4.53 eV above the valence-band top and 0.06 eV below the conduction-band bottom.", "Counting from the valence-band top, the study from r²SCAN's energies, in the same gap, has (+2/+1) at 2.90 eV; (+1/0) at 3.57 eV; (0/−1) at 4.39 eV; (−1/−2) at 4.50 eV.", "At a charge of +2, its nearest Y (at first 2.17 Å away) moves about 0.3 Å outwards, and its nearest Ba (at first 2.50 Å away) moves about 0.15 Å outwards. At a charge of +1, with one unpaired electron and 45% of the atoms' spin on one Y, its nearest Y (at first 2.17 Å away) moves about 0.1 Å outwards, and its nearest Ba (at first 2.50 Å away) moves about 0.1 Å outwards. At a charge of 0, its nearest Y (at first 2.17 Å away) moves about 0.05 Å inwards, and its nearest Ba (at first 2.50 Å away) moves about 0.15 Å outwards. At a charge of −1, with one unpaired electron and 75% of the atoms' spin on six Ba, its nearest Y (at first 2.17 Å away) moves about 0.1 Å inwards, and its nearest Ba (at first 2.50 Å away) moves about 0.1 Å outwards. At a charge of −2, its nearest Y (at first 2.17 Å away) moves about 0.1 Å inwards, and its nearest Ba (at first 2.50 Å away) moves by under 0.05 Å on average.", "That near the conduction-band bottom, and at so high a charge, (−1/−2) may not lie in the gap at all, given the error of the correction for the cell's size.", "The charge −1 is stable by only 0.03 eV, which is within this method's error, so it may not be stable at all. HSE06 often makes so wide a gap too narrow, by a few tenths of an eV or, in the widest, by over 2 eV, so levels may lie further from one edge or both than is given, and one just inside the true gap may be missed."]}, "run_times": {"this_property": ["Our DFT code, r²SCAN single point (14 atoms, 32 k-points): 7 s on 4 vCPUs (AMD EPYC).", "Our DFT code, HSE06 single point with band energies (14 atoms, 18 k-points, bands at 3 k-points): 34 s on 16 vCPUs (AMD EPYC).", "Our DFT code, r²SCAN single point with band energies (14 atoms, 147 k-points, bands at 4 k-points): 7 s on 4 vCPUs (AMD EPYC).", "Our DFT code, r²SCAN DFPT Γ-point phonons, permittivity and Born charges with their ground state (14 atoms, 32 k-points, further k-points of its own for the field's response): 20 s on 16 vCPUs (AMD EPYC).", "pydefect, finite-size charge corrections, 19 runs: 3 to 5 s each on 4 vCPUs (AMD EPYC), summing to 66 s.", "Its runs, timed or not, include those on the perfect crystal, and the semilocal search for the defect's structures."]}}